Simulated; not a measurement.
{"material": "amorphous Mg₃₈Al₃₁Si₂₀Na₁₁ oxide", "nominal_atomic_percent": {"Al": 13.48, "Mg": 16.52, "Na": 4.78, "O": 56.52, "Si": 8.7}, "how_its_cells_were_made": "The learned potential PET-MAD-S 1.6 cooled 6 melts of about 99 atoms (starting temperature 3600 to 4100 K) at 79 to 91 K/ps, with its pressure corrected to DFT's, to 45% of their starting temperature, and then to 300 K in a few ps. VASP, in r²SCAN+rVV10 without spin, then relaxed each glass's atoms and volume at 0 K. Springs kept the hot anions from pairing. So fast a quench leaves more disorder than a real glass has, and the composition may really crystallise or unmix.", "cells": 6, "density": {"method": "The volume that VASP's r²SCAN+rVV10 gave after the learned potential's quench.", "known_error": "It was 4% from the measured density (root mean square) in 45 oxide glasses and dense films.", "g_per_cm3": 2.79}, "thermal_conductivity": {"method": "Calculated by the harmonic theory of Allen and Feldman, in r²SCAN+rVV10 without spin, by our plane-wave PAW DFT code. That relaxed each cell's atoms again at its volume, to 0.003 eV/Å, and found its force constants by perturbation theory, at 500 eV and Γ. They were interpolated to 4×4×4 wavevectors, with the long-ranged forces of the Born charges. A mode's diffusivity sums its couplings to the others by the heat flux, and we gave that sum's delta function a Gaussian's standard deviation of 1.3 to 1.4 meV, which is four spacings of the lower half of the modes. The modes have Bose–Einstein statistics, and the structure is frozen at every temperature. Anharmonicity, the long free paths of sound waves, any electrons' heat and a film's interfaces are left out.", "known_error": "It usually reads low, and it failed its check on films. For about 55 bulk oxide glasses at room temperature, it gave a median 0.8 of the measured value, and 0.65 to 1.1 for eight in ten. About a quarter of those were measured as diffusivities, which we multiplied by our own heat capacities. For 19 oxide and nitride films the median was 0.8 too, but that range was 0.5 to 1.6, and it predicted the changes between one laboratory's films no better than assuming none. In–Zn and In–Ga–Zn oxides read 0.45 to 0.75, and no oxide of Hf or Zr could be checked. Other temperatures are nearly unchecked, and the cold values can be much lower still, as Si₃N₄'s was at 100 K.", "numerical_tests": "In tests on three to fourteen oxide cells each, other k-points, a higher cutoff or HSE06 moved the value at 300 K by under 2%. Twice the atoms moved Al₂O₃'s by 2%, and SiO₂'s by −1 ± 8%. VASP's force constants, with our own sum, agreed within 3% in two cells.", "at_300_k_w_per_m_k": 1.13, "its_standard_error_over_the_cells": 0.02, "by_cell_at_300_k_w_per_m_k": {"1": 1.1, "2": 1.1, "3": 1.1, "4": 1.09, "5": 1.18, "6": 1.18}, "thermal_diffusivity_at_300_k_mm2_per_s": 0.485, "by_temperature_w_per_m_k": {"100 K": 0.511, "150 K": 0.755, "200 K": 0.925, "250 K": 1.04, "300 K": 1.13, "400 K": 1.23, "500 K": 1.29, "600 K": 1.32}}, "minimum_thermal_conductivity": {"method": "Cahill and Pohl's formula, for comparison, with the speeds of sound from Voigt's averages of VASP's r²SCAN+rVV10 elastic constants. For those a learned potential proposed how the ions follow a strain.", "known_error": "For about 75 oxides and nitrides, the value at 300 K was a median 1.0 times the measured one, and 0.7 to 1.6 for eight in ten. Such cells' Young's moduli average about a fifth under the measured ones, so the speeds are probably a tenth low.", "longitudinal_and_transverse_speeds_km_per_s": [6.85, 3.7], "at_300_k_w_per_m_k": 1.2, "at_high_temperature_w_per_m_k": 1.5}, "thermodynamics": {"method": "Our harmonic sums over the same r²SCAN+rVV10 modes of our DFT code, at constant volume.", "known_error": "They weren't checked against measurements. They leave out anharmonicity, expansion, the glass transition and the configurational entropy.", "heat_capacity_j_per_g_k": {"100 K": 0.286, "150 K": 0.468, "200 K": 0.618, "250 K": 0.737, "300 K": 0.83, "400 K": 0.959, "500 K": 1.04, "600 K": 1.09}, "vibrational_entropy_at_300_k_j_per_k_and_mole_of_atoms": 15.5, "zero_point_energy_mev_per_atom": 85.5}, "vibrations": {"method": "Our sums over the same harmonic r²SCAN+rVV10 modes and Allen–Feldman diffusivities of our DFT code, with the cells pooled. A participation ratio is 1 where all atoms share a mode's energy equally.", "known_error": "They weren't checked against measurements. In four cells of various glasses, VASP's wavenumbers agreed within about 5 cm⁻¹ (root mean square). So small a cell describes the lowest band poorly, and overstates a localised mode's participation ratio.", "columns": ["per cent of the modes", "their mean diffusivity in mm²/s", "per cent of the conductivity at 300 K", "their mean participation ratio at Γ", "per cent of the infrared intensity at Γ, by the Born charges of every cell"], "by_wavenumber_per_cm": {"0 to 100": [4.3, 0.935, 12.0, 0.3, 0.7], "100 to 200": [14.0, 0.63, 25.8, 0.42, 2.7], "200 to 300": [16.0, 0.573, 24.9, 0.46, 5.3], "300 to 400": [14.4, 0.486, 17.0, 0.47, 8.6], "400 to 500": [13.0, 0.373, 10.2, 0.44, 12.1], "500 to 600": [10.4, 0.279, 5.2, 0.37, 12.7], "600 to 700": [7.4, 0.204, 2.2, 0.26, 10.0], "700 to 800": [5.7, 0.145, 1.0, 0.15, 12.4], "800 to 900": [5.9, 0.15, 0.8, 0.12, 14.1], "900 to 1000": [5.1, 0.147, 0.5, 0.1, 11.7], "1000 to 1100": [3.2, 0.164, 0.3, 0.09, 7.8], "1100 to 1200": [0.8, 0.092, 0.0, 0.03, 1.9]}}, "dielectric_response": {"method": "Perturbation theory in r²SCAN+rVV10 by our DFT code, on a shifted 2×2×2 mesh, with the ions' part from the harmonic modes at Γ. One soft mode can dominate that part in a cell, so these are medians over every cell.", "known_error": "These weren't themselves checked against measurements. In 356 oxide cells both constants were a median 2% above those of a method in VASP, whose static constant erred by about 25% against measured oxides. That one was 1.6 to 1.8 times too high for five of nine films with much La or Zr, and only 0.4 to 0.6 of the four highest measured constants, those of Nb₂O₅, SrTa₂O₆, LaLuO₃ and a bismuth borate.", "electronic_dielectric_constant": 2.58, "static_dielectric_constant": 7.82, "mean_born_charges_e": {"Al": 2.56, "Mg": 1.97, "Na": 1.09, "O": -1.73, "Si": 2.93}}, "run_times": ["r²SCAN+rVV10 relaxation, perturbation theory with a field and Allen–Feldman sums in our DFT code, 6 runs (96 to 101 atoms): 372 to 455 s each on 16 vCPUs (AMD EPYC)."]}